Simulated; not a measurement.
{"formula": "C4HN5", "space_group": "P2_1/c", "property": "band gap", "method": {"name": "HSE06, without phonons or spin–orbit coupling, but for the values that name the coupling", "program": "dft", "known_error": "In our tests on crystals of molecules or rare-gas atoms, HSE06's gap was 2 to 4.6 eV narrower than our G₀W₀'s and 3.8 narrower than one measured band gap, though 0.3 above one edge of absorption."}, "notes": ["Coordinates of k are in the reciprocal axes of the conventional cell."], "values": {"band_gap_eV": 5.1, "gap_type": "direct", "valence_top_at": "zone-boundary point k = (0.5, 0, 0)", "conduction_bottom_at": "zone-boundary point k = (0.5, 0, 0)", "least_direct_gap_eV": 5.1, "band_gap_with_spin_orbit_eV": 5.1}, "structure": {"cell": {"a": 5.981, "b": 10.77, "c": 7.503, "beta": 93.9}, "sites": [["C", "4e", 0.0213, 0.1514, 0.3195], ["C", "4e", 0.1801, 0.7074, 0.2491], ["C", "4e", 0.1972, 0.0955, 0.2319], ["C", "4e", 0.2278, 0.0811, 0.0484], ["H", "4e", 0.3504, 0.0689, 0.6281], ["N", "4e", 0.0732, 0.1439, 0.4957], ["N", "4e", 0.2519, 0.0704, 0.8978], ["N", "4e", 0.2672, 0.0869, 0.5071], ["N", "4e", 0.3456, 0.7475, 0.8045], ["N", "4e", 0.3506, 0.0552, 0.3568]], "relaxed_in": "r²SCAN+rVV10", "starting_structure": "a measured one from the Crystallography Open Database"}, "ground_state": {"method": "r²SCAN+rVV10", "program": "dft", "energy_above_hull_meV_per_atom": 453, "band_gap_eV": 4.19, "magnetic_order": "none"}, "notes_on_the_results": {"notes": ["Spin–orbit coupling doesn't change the gap in r²SCAN on this structure, and so is taken not to change HSE06's.", "The remaining notes are on the crystal's structure and ground state.", "Its volume ends 5% smaller than in the measured structure from which it began. The calculation leaves out thermal and zero-point expansion."]}, "run_times": {"this_property": ["HSE06 single point with band energies (40 atoms, 12 k-points, bands at 6 k-points): 26 s on 16 vCPUs (Intel Xeon).", "r²SCAN single point (40 atoms, 24 k-points): 13 s on 4 vCPUs (AMD EPYC).", "r²SCAN single point (40 atoms, 80 k-points): 11 s on 16 vCPUs (AMD EPYC).", "r²SCAN single point with band energies, 2 runs (40 atoms, 24 k-points): 5 s (bands at 6 k-points) and 29 s (bands at 80 k-points) on 16 vCPUs.", "r²SCAN+SOC single point with band energies (40 atoms, 24 k-points, with a search for the band edges over many further k-points): 18 s on 16 vCPUs (AMD EPYC).", "Together these used 25 vCPU-minutes.", "Of these, the runs added for a study of the band edges with spin–orbit coupling (methods run: r²SCAN, r²SCAN+SOC) used 18 vCPU-minutes.", "A calculation may also rest on runs that weren't added for it."]}}